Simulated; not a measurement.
{"formula": "Li2ZnGe", "space_group": "F-43m", "property": "relaxed structure and ground state", "method": {"name": "RPBE", "program": "dft", "in_general": "The crystal is relaxed with density functional theory in a plane-wave PAW code, using RPBE, a GGA functional, with spin. DFT starts from a learned potential's guess (PET-MAD or PET-OMat) where that lies near the starting structure, and from the starting structure too where the guess goes far. A few collinear magnetic orders are tried wherever a moment survives, and the relaxation keeps the starting symmetry unless such an order lowers it. All this is at 0 K, for perfectly ordered crystals, without zero-point energy, spin–orbit coupling, a Hubbard U or long-range dispersion forces."}, "structure": {"cell": {"a": 6.251}, "sites": [["Li", "4a", 0, 0, 0], ["Li", "4c", 0.25, 0.25, 0.25], ["Zn", "4b", 0.5, 0.5, 0.5], ["Ge", "4d", 0.75, 0.75, 0.75]], "relaxed_in": "RPBE", "starting_structure": "a measured one from the Crystallography Open Database", "before_relaxation": {"space_group": "F-43m", "cell": {"a": 6.114}, "sites": [["Li", "4a", 0, 0, 0], ["Li", "4c", 0.25, 0.25, 0.25], ["Zn", "4b", 0.5, 0.5, 0.5], ["Ge", "4d", 0.75, 0.75, 0.75]]}}, "values": {"volume_Å3_per_atom": 15.27, "density_g_per_cm3": 4.13, "formation_energy_eV_per_atom": -0.307, "band_gap_eV": 0.0, "magnetic_order": "none"}, "measured": ["Measured at an unlisted temperature: a = 6.114 Å (Solid State Sciences 8, 208, 2006; COD 1528672). The relaxed volume is 6.9% larger."], "notes_on_the_results": {"notes": ["Relaxed Li₂ZnGe: space group F-43m, 4 atoms in the primitive cell, 15.27 Å³ per atom, 4.13 g/cm³", "Neighbours: Li1 has 4 Ge at 2.71 Å, 4 Li at 2.71 Å and 6 Zn at 3.13 Å. Li2 has 4 Zn at 2.71 Å, 4 Li at 2.71 Å and 6 Ge at 3.13 Å. Zn has 10 Li (4 at 2.71 and 6 at 3.13 Å) and 4 Ge at 2.71 Å. Ge has 10 Li (4 at 2.71 and 6 at 3.13 Å) and 4 Zn at 2.71 Å.", "Formation energy: −0.307 eV per atom, from bcc Li (space group Im-3m), hcp Zn (space group P6_3/mmc) and Ge (space group Fd-3m).", "Magnetism: no moments survive from a start with parallel spins.", "Band gap (RPBE): none, as the valence and conduction bands overlap, by at least 0.04 eV. The density of states at the Fermi level, averaged over about 0.1 eV, is 0.03 per eV per atom."]}, "run_times": {"this_calculation": ["RPBE single point, 3 runs (4 atoms): from 2 s (6×6×6 k-mesh, spin-polarised) to 2 s (8×8×8 k-mesh, light settings) on 4 vCPUs (AMD EPYC), summing to 6 s.", "RPBE relaxation, 2 runs (4 atoms): 3 s (9×9×9 k-mesh, 5 steps) and 5 s (15×15×15 k-mesh, 4 steps) on 4 vCPUs (AMD EPYC).", "RPBE single point with band energies, 4 runs (4 atoms, 9×9×9 k-mesh): from 3 s (bands at 18 k-points) to 5 s (bands at 376 k-points) on 4 vCPUs (AMD EPYC), summing to 15 s.", "Together these used 1.9 vCPU-minutes."]}}